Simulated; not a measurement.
{"series": "A free film of polar orthorhombic (Pca2₁) ZrO2 with (001) faces, 8 layers of cations thick, bare", "what_changes": "the strain", "about": "These values are gathered from the members' own records, and the series may have further members that aren't given here. A pair of members is compared in the methods that have both. The methods disagree on it if two put it in opposite orders, each by more than any stated margin, and it's otherwise too close to tell if one is within that margin. Signs are counted likewise. A percentage is null where the mean size is within the margin. Agreement between methods doesn't show that they're right.", "quantities": [{"quantity": "the film's energy over the compound's usual crystal, in meV per cation", "methods_and_checks": ["Single points, in VASP unless another code is named, on r²SCAN+rVV10 structures that the learned potential PET-MAD searched, at 0 K with static nuclei. One-shot HSE06 is HSE06's energy and levels on r²SCAN+rVV10's orbitals, without self-consistency. r²SCAN+rVV10's bare surface energies, as means over Wulff shapes, against 17 measured on oxides, nearly all by calorimetry on powders: 28% off on average (our mark is 25%), and 7 are too large in size; the changes between them are 79% off (mark 50%), and 37 of 49 go the right way. This missed our marks. The measurements disagree too: monoclinic ZrO2 has 3.45 J/m² by its heat of solution (Radha et al., 2009), and 1.93 by that of adsorbing water (Drazin and Castro, 2015). r²SCAN+rVV10's shifts of the outer atoms, against 18 from diffraction on TiO2, Al2O3, MgO and ZnO: 64% off on average (our mark is 40%), and 12 are too large in size; 16 of 18 have the right sign. This missed our marks. A search with twice the effort, from another seed, found a lower form, by over 0.02 J/m², in 0 of 40 bare films that keep their phase. The largest gain was 0.00 J/m², or 0% of their mean surface energy. The records give the forms so found, but a film with no such start may have missed as much."], "members": [{"member": "at its crystal's own lattice", "note": "It has left its phase, as it was cut, and its middle fits the monoclinic (P2₁/c) crystal.", "r²SCAN+rVV10": 387.0, "r²SCAN": 337.5, "PBEsol": 326.7, "LDA": 383.0, "one-shot HSE06": 315.5, "HSE06": 315.6}, {"member": "with its lattice free", "note": "It has left its phase, as it was cut. DFT relaxed no start in that phase.", "r²SCAN+rVV10": 350.9, "r²SCAN": 302.4, "PBEsol": 293.9, "LDA": 346.8, "one-shot HSE06": 274.6, "HSE06": 275.1}], "agreement": {"margin": 3.0, "all methods": {"on_each_member's_sign": {"agree": 2, "disagree": 0}, "on_each_pair's_order": {"agree": 1, "disagree": 0}}, "r²SCAN against r²SCAN+rVV10": {"on_each_member's_sign": {"agree": 2, "disagree": 0}, "on_each_pair's_order": {"agree": 1, "disagree": 0}, "mean_difference": -49.0, "mean_absolute_difference_as_percent_of_the_mean_size": 13.3, "mean_absolute_difference_in_changes_between_members_as_percent_of_their_mean_size": 2.8}, "PBEsol against r²SCAN+rVV10": {"on_each_member's_sign": {"agree": 2, "disagree": 0}, "on_each_pair's_order": {"agree": 1, "disagree": 0}, "mean_difference": -58.7, "mean_absolute_difference_as_percent_of_the_mean_size": 15.9, "mean_absolute_difference_in_changes_between_members_as_percent_of_their_mean_size": 9.1}, "LDA against r²SCAN+rVV10": {"on_each_member's_sign": {"agree": 2, "disagree": 0}, "on_each_pair's_order": {"agree": 1, "disagree": 0}, "mean_difference": -4.05, "mean_absolute_difference_as_percent_of_the_mean_size": 1.1, "mean_absolute_difference_in_changes_between_members_as_percent_of_their_mean_size": 0.3}, "one-shot HSE06 against r²SCAN+rVV10": {"on_each_member's_sign": {"agree": 2, "disagree": 0}, "on_each_pair's_order": {"agree": 1, "disagree": 0}, "mean_difference": -73.9, "mean_absolute_difference_as_percent_of_the_mean_size": 20.0, "mean_absolute_difference_in_changes_between_members_as_percent_of_their_mean_size": 13.3}, "HSE06 against r²SCAN+rVV10": {"on_each_member's_sign": {"agree": 2, "disagree": 0}, "on_each_pair's_order": {"agree": 1, "disagree": 0}, "mean_difference": -73.6, "mean_absolute_difference_as_percent_of_the_mean_size": 19.9, "mean_absolute_difference_in_changes_between_members_as_percent_of_their_mean_size": 12.2}}}, {"quantity": "the film's gap, in eV", "methods_and_checks": ["Single points, in VASP unless another code is named, on r²SCAN+rVV10 structures that the learned potential PET-MAD searched, at 0 K with static nuclei. One-shot HSE06 is HSE06's energy and levels on r²SCAN+rVV10's orbitals, without self-consistency. The crystals' ionisation energies in HSE06, one-shot or self-consistent, against 9 from photoemission on oxides and GaN: 7% off on average (our mark is 10%), and 3 are too large in size; the changes between them are 71% off (mark 50%), and 24 of 27 go the right way. This missed our marks. A search with twice the effort, from another seed, found a lower form, by over 0.02 J/m², in 0 of 40 bare films that keep their phase. The largest gain was 0.00 J/m², or 0% of their mean surface energy. The records give the forms so found, but a film with no such start may have missed as much. One-shot gaps are wider than self-consistent ones by 10% in TiO2, 32% in CeO2, and within 5% of them in our other compounds that had both."], "members": [{"member": "at its crystal's own lattice", "note": "It has left its phase, as it was cut, and its middle fits the monoclinic (P2₁/c) crystal.", "r²SCAN+rVV10": 3.94, "one-shot HSE06": 5.14, "HSE06": 5.02}, {"member": "with its lattice free", "note": "It has left its phase, as it was cut. DFT relaxed no start in that phase.", "r²SCAN+rVV10": 4.21, "one-shot HSE06": 5.42, "HSE06": 5.31}], "agreement": {"margin": 0.05, "all methods": {"on_each_member's_sign": {"agree": 2, "disagree": 0}, "on_each_pair's_order": {"agree": 1, "disagree": 0}}, "one-shot HSE06 against r²SCAN+rVV10": {"on_each_member's_sign": {"agree": 2, "disagree": 0}, "on_each_pair's_order": {"agree": 1, "disagree": 0}, "mean_difference": 1.2, "mean_absolute_difference_as_percent_of_the_mean_size": 29.6, "mean_absolute_difference_in_changes_between_members_as_percent_of_their_mean_size": 3.7}, "HSE06 against r²SCAN+rVV10": {"on_each_member's_sign": {"agree": 2, "disagree": 0}, "on_each_pair's_order": {"agree": 1, "disagree": 0}, "mean_difference": 1.09, "mean_absolute_difference_as_percent_of_the_mean_size": 26.7, "mean_absolute_difference_in_changes_between_members_as_percent_of_their_mean_size": 7.4}}}, {"quantity": "the vacuum's level beside the polarisation's negative face, over that beside its positive one, in eV", "methods_and_checks": ["Single points, in VASP unless another code is named, on r²SCAN+rVV10 structures that the learned potential PET-MAD searched, at 0 K with static nuclei. One-shot HSE06 is HSE06's energy and levels on r²SCAN+rVV10's orbitals, without self-consistency. It hasn't been checked against measurements. A search with twice the effort, from another seed, found a lower form, by over 0.02 J/m², in 0 of 40 bare films that keep their phase. The largest gain was 0.00 J/m², or 0% of their mean surface energy. The records give the forms so found, but a film with no such start may have missed as much."], "members": [{"member": "at its crystal's own lattice", "note": "It has left its phase, as it was cut, and its middle fits the monoclinic (P2₁/c) crystal.", "r²SCAN+rVV10": 0.0, "r²SCAN": 0.0, "PBEsol": 0.0, "LDA": 0.0}, {"member": "with its lattice free", "note": "It has left its phase, as it was cut. DFT relaxed no start in that phase.", "r²SCAN+rVV10": 0.0, "r²SCAN": 0.0, "PBEsol": 0.0, "LDA": 0.0}], "agreement": {"margin": 0.05, "all methods": {"on_each_member's_sign": {"agree": 0, "disagree": 0, "too_close_to_tell": 2}, "on_each_pair's_order": {"agree": 0, "disagree": 0, "too_close_to_tell": 1}}, "r²SCAN against r²SCAN+rVV10": {"on_each_member's_sign": {"agree": 0, "disagree": 0, "too_close_to_tell": 2}, "on_each_pair's_order": {"agree": 0, "disagree": 0, "too_close_to_tell": 1}, "mean_difference": 0.0, "mean_absolute_difference_as_percent_of_the_mean_size": null, "mean_absolute_difference_in_changes_between_members_as_percent_of_their_mean_size": null}, "PBEsol against r²SCAN+rVV10": {"on_each_member's_sign": {"agree": 0, "disagree": 0, "too_close_to_tell": 2}, "on_each_pair's_order": {"agree": 0, "disagree": 0, "too_close_to_tell": 1}, "mean_difference": 0.0, "mean_absolute_difference_as_percent_of_the_mean_size": null, "mean_absolute_difference_in_changes_between_members_as_percent_of_their_mean_size": null}, "LDA against r²SCAN+rVV10": {"on_each_member's_sign": {"agree": 0, "disagree": 0, "too_close_to_tell": 2}, "on_each_pair's_order": {"agree": 0, "disagree": 0, "too_close_to_tell": 1}, "mean_difference": 0.0, "mean_absolute_difference_as_percent_of_the_mean_size": null, "mean_absolute_difference_in_changes_between_members_as_percent_of_their_mean_size": null}}}]}